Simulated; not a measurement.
{"formula": "Ba2Ti6O13", "space_group": "C2/m", "property": "surface energy and band edges", "of": {"face": "(1 0 0)", "terminations": ["O, with Ba at 0.76 Å beneath it as cut", "Ba, with O at 0.30 Å beneath it as cut"]}, "method": {"name": "r²SCAN+U (U = 1.4 eV on Ti) on a slab", "program": "dft", "known_error": "Magnets with a gap are untested, and on ten faces of other crystals ionisation energies were on average 0.8 eV too low in r²SCAN and 0.4 eV off in HSE06, and up to 1.7 and 1.1 too low. No slab in those tests had a U."}, "notes": ["The band edges are the crystal's own, and leave out the face's states in the gap, which either side may hold.", "The moments are sizes, for each element's outermost atoms, however deep those lie. Each is within a sphere whose radius is about 0.4 of its atom's shortest bond, so a change in that bond at the face changes the value by that alone.", "The cut breaks 22.3 Ba–O (2.73 to 3.02 Å) and 2.8 Ti–O (1.92 Å) bonds per nm², for the two new faces together.", "The slab's two sides differ, so its energy and stress are their means, and any pair of numbers is in the order of the terminations.", "With a U, the d or f electrons at a face may have several states, and no other was sought.", "The slab is bare and stoichiometric. A learned potential (PET-OMat) chose its cut and starting positions, from which r²SCAN+U relaxed it, with its middle held. A reconstruction may have been missed.", "The remaining notes are on the crystal's structure and ground state.", "A non-collinear magnetic order, of which none was calculated, may be lower.", "r²SCAN+U can choose the wrong magnetic order, or give one to a crystal that really has none.", "A U can give moments to a compound with one d electron that really has none, as it does the metal SrVO₃, and VO₂, whose ions really pair."], "caution": "Some of these results are doubtful; see the notes after them.", "values": {"mean_surface_energy_J_per_m2": 1.0, "ionisation_energy_eV": [3.9, 2.98], "electron_affinity_eV": [3.11, 2.19], "filled_surface_states_above_valence_top_eV": 0.4, "mean_tensile_surface_stress_averaged_over_directions_N_per_m": 0.5, "outer_atoms_move_out_from_slab_middle_A": [{"O": -0.18}, {"Ba": -0.35}], "moment_within_spheres_of_topmost_atoms_μB": [{"Ti": 0.0}, {"Ti": {"least": 0.07, "greatest": 0.64}}], "their_moment_within_spheres_in_the_crystal_μB": [{"Ti": 0.0}, {"Ti": 0.0}]}, "structure": {"cell": {"a": 15.177, "b": 3.954, "c": 9.086, "beta": 98.39}, "sites": [["Ba", "4i", 0.4491, 0, 0.2246], ["Ti", "4i", 0.1206, 0, 0.0991], ["Ti", "4i", 0.1688, 0, 0.4435], ["Ti", "4i", 0.2472, 0, 0.7787], ["O", "2a", 0, 0, 0], ["O", "4i", 0.0709, 0, 0.3011], ["O", "4i", 0.13, 0, 0.6202], ["O", "4i", 0.1697, 0, 0.9201], ["O", "4i", 0.2357, 0, 0.2461], ["O", "4i", 0.2996, 0, 0.57], ["O", "4i", 0.3754, 0, 0.8896]], "relaxed_in": "r²SCAN+U (U = 1.4 eV on Ti)", "starting_structure": "a calculated one from the Materials Project", "slab": {"atoms": 126, "thickness_A": 22.5, "surface_cell": {"a": 7.91, "b": 9.91, "gamma": 66.5}}}, "ground_state": {"method": "r²SCAN+U", "program": "dft", "energy_above_hull_meV_per_atom": 0, "magnetic_order": "antiferromagnetic"}, "notes_on_the_results": {"notes": ["The slab was started in the crystal's magnetic order, and no other was tried, but the spins of some Ti atoms near a face turned over.", "A calculation of the band edges in HSE06 failed.", "Another cut of this face gives 0.94 J/m².", "Another cut of this face, which the learned potential puts about as low or lower, wasn't calculated to the end or failed a check."]}, "run_times": {"this_property": ["The learned potential PET-OMat, first guess at the structure, which DFT may not use (42 atoms): 12 s on 4 vCPUs (AMD EPYC).", "The learned potential PET-OMat, screening and relaxations of candidate slabs, 4 runs: from 84 s (at most 96 atoms, 1 face) to 7.5 min (at most 200 atoms, 6 faces) on 16 vCPUs, summing to 15 min.", "r²SCAN+U relaxation in a fixed cell, 4 runs (84 atoms, spin-polarised, cell with vacuum): from 32 min (6 k-points, 13 steps) to 95 min (9 k-points, 9 steps) on 16 vCPUs (AMD EPYC), summing to 4.4 h.", "r²SCAN+U relaxation in a fixed cell, 8 runs (spin-polarised, cell with vacuum): from 15 min (126 atoms, 9 k-points, 5 steps) to 4.2 h (126 atoms, 20 k-points, 8 steps) on 32 vCPUs, summing to 17 h.", "r²SCAN+U single point, 10 runs (spin-polarised): from 1.7 min (42 atoms, 4×4×4 k-mesh) to 22 min (84 atoms, 9 k-points, cell with vacuum) on 16 vCPUs, summing to 90 min.", "r²SCAN+U single point, 16 runs (spin-polarised): from 6.7 min (42 atoms, 392 k-points) to 8.4 h (126 atoms, 49 k-points, cell with vacuum) on 32 vCPUs, summing to 26 h.", "r²SCAN+U single point with band energies, 4 runs (126 atoms, spin-polarised, cell with vacuum): from 15 min (12 k-points, bands at 17 k-points) to 2.2 h (42 k-points, bands at 17 k-points) on 32 vCPUs, summing to 3.5 h.", "r²SCAN+U single point with band energies, 2 runs (42 atoms, bands at 1 k-point, spin-polarised): 54 s (18 k-points) and 2.0 min (45 k-points) on 16 vCPUs.", "HSE06 single point with band energies (42 atoms, 18 k-points, bands at 6 k-points, spin-polarised): 21 min on 32 vCPUs (AMD EPYC).", "HSE06 single point, 3 runs (84 atoms, spin-polarised, cell with vacuum): from 3.0 h (6 k-points) to 3.5 h (9 k-points) on 32 vCPUs, summing to 9.4 h.", "r²SCAN+U relaxation in a fixed cell, with its SCF unconverged (84 atoms, 9 k-points, spin-polarised, cell with vacuum): 19 min on 16 vCPUs (AMD EPYC).", "HSE06 single point, with its SCF unconverged, 2 runs (84 atoms, 9 k-points, spin-polarised, cell with vacuum): 20 to 74 min each on 32 vCPUs (AMD EPYC).", "r²SCAN+U single point, with its SCF unconverged, 4 runs (126 atoms, spin-polarised, cell with vacuum): from 60 min to 4.5 h (both of those: 16 k-points) on 32 vCPUs, summing to 13 h.", "r²SCAN+U single point, out of memory, 2 runs (126 atoms, spin-polarised, cell with vacuum): 21 s (42 k-points) and 21 s (49 k-points) on 32 vCPUs (AMD EPYC).", "HSE06 single point, unfinished (84 atoms, 9 k-points, spin-polarised, cell with vacuum): 20 h on 32 vCPUs (AMD EPYC).", "Together these used 3011 vCPU-hours.", "These runs were for 5 cuts of its faces together."]}}